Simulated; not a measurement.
{"formula": "NaTl2InF6", "space_group": "Fm-3m", "property": "Bader charges", "method": {"name": "r²SCAN, with Bader's analysis of the density", "program": "our DFT code", "known_error": "In our tests on over 100 crystals, our DFT code's and VASP's mean charges of an element differed by 0.01 e in the median, and by about 0.3 e at most, in perchlorates, where our DFT code's match a calculation with all the electrons."}, "notes": ["A Bader charge is not an oxidation state: in a salt it's usually smaller, and in an alloy it also counts how the atoms share the space.", "Our own script averages the atoms' charges, and gives any maximum of the density on a bond between two like atoms of a non-metal or metalloid to those atoms.", "The values leave out spin–orbit coupling.", "The remaining notes are on the crystal's structure and ground state.", "Without spin–orbit coupling, the gap in r²SCAN of a halide of Tl or Pb is typically about 10% too narrow.", "With spin–orbit coupling a gap in r²SCAN is usually too narrow, so it needn't be nearer the real one than the gap without."], "values": {"mean_charges_e": {"Na": 0.9, "Tl": 0.89, "In": 2.17, "F": -0.81}, "mean_basin_volumes_Å3": {"Na": 7.6, "Tl": 27.6, "In": 10.7, "F": 14.7}}, "structure": {"cell": {"a": 8.649}, "sites": [["Na", "4a", 0, 0, 0], ["Tl", "8c", 0.25, 0.25, 0.25], ["In", "4b", 0.5, 0.5, 0.5], ["F", "24e", 0.2598, 0, 0]], "relaxed_in": "r²SCAN", "starting_structure": "a calculated one from the Materials Project"}, "ground_state": {"method": "r²SCAN", "program": "our DFT code", "energy_above_hull_meV_per_atom": 0, "magnetic_order": "none"}, "run_times": {"this_property": ["Our DFT code, r²SCAN single point with Bader charges (10 atoms, 6×6×6 k-mesh): 11 s on 4 vCPUs (Intel Xeon)."]}}